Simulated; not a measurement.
{"series": "CH2CHC(O)CHCCHC* + O* → CHCHC(O)CHCCHC* + OH*, on the clean faces of conductors", "what_changes": "the face", "about": "These values are gathered from the members' own records, and the series may have further members that aren't given here. A pair of members is compared in the methods that have both. The methods disagree on it if two put it in opposite orders, each by more than any stated margin, and it's otherwise too close to tell if one is within that margin. Signs are counted likewise. A percentage is null where the mean size is within the margin. Agreement between methods doesn't show that they're right.", "quantities": [{"quantity": "the reaction's energy, in eV", "methods_and_checks": ["Plane-wave PAW DFT. rev-vdW-DF2 made the structures and vibrations, from starts that learned potentials proposed, and r²SCAN+rVV10, optB88-vdW and RPBE are single points on those structures. optB88-vdW is close kin to rev-vdW-DF2, so their agreement shows little, and RPBE has no dispersion, so it binds large fragments too weakly. A star marks what is adsorbed. Each fragment is alone in its cell on a clean face, where a film that grows is crowded and rough. Energies are electronic, with no zero-point energy unless they say so. Against 9 binding energies of H, O and small molecules on Ru, Rh and Ir, derived from measurements, the mean absolute error was 0.33 eV (29% of the mean size) in rev-vdW-DF2, 0.49 (43%) in r²SCAN+rVV10, 0.33 (29%) in optB88-vdW and 0.29 (25%) in RPBE. In rev-vdW-DF2, all of them were too strong. RPBE's error is mostly that of NH₃ and two alkanes, which it binds too weakly or not at all. In rev-vdW-DF2, 7 differences between them of over 0.2 eV (0.61 on average) were 25% off, and 100% had the right sign. So rev-vdW-DF2 missed our pass mark (0.2 eV and 25%, with differences under 50% off and 85% right in sign). Trends between faces are barely tested. No measured case had a halogen, a precursor or a large ligand, or was on Mo or a compound."], "members": [{"member": "Ni(111)", "rev-vdW-DF2": 0.31, "r²SCAN+rVV10": 0.12, "optB88-vdW": 0.36, "RPBE": 0.34}, {"member": "Ru(0001)", "rev-vdW-DF2": 0.47, "r²SCAN+rVV10": 0.51, "optB88-vdW": 0.54, "RPBE": 0.49}], "agreement": {"margin": 0.05, "all methods but RPBE": {"on_each_member's_sign": {"agree": 2, "disagree": 0}, "on_each_pair's_order": {"agree": 1, "disagree": 0}}, "all methods": {"on_each_member's_sign": {"agree": 2, "disagree": 0}, "on_each_pair's_order": {"agree": 1, "disagree": 0}}, "r²SCAN+rVV10 against rev-vdW-DF2": {"on_each_member's_sign": {"agree": 2, "disagree": 0}, "on_each_pair's_order": {"agree": 1, "disagree": 0}, "mean_difference": -0.075, "mean_absolute_difference_as_percent_of_the_mean_size": 29.5, "mean_absolute_difference_in_changes_between_members_as_percent_of_their_mean_size": 143.8}, "optB88-vdW against rev-vdW-DF2": {"on_each_member's_sign": {"agree": 2, "disagree": 0}, "on_each_pair's_order": {"agree": 1, "disagree": 0}, "mean_difference": 0.06, "mean_absolute_difference_as_percent_of_the_mean_size": 15.4, "mean_absolute_difference_in_changes_between_members_as_percent_of_their_mean_size": 12.5}, "RPBE against rev-vdW-DF2": {"on_each_member's_sign": {"agree": 2, "disagree": 0}, "on_each_pair's_order": {"agree": 1, "disagree": 0}, "mean_difference": 0.025, "mean_absolute_difference_as_percent_of_the_mean_size": 6.4, "mean_absolute_difference_in_changes_between_members_as_percent_of_their_mean_size": 6.3}}}, {"quantity": "the barrier, as the rise from the reactants to the highest of them, the top and the products, in eV", "methods_and_checks": ["Plane-wave PAW DFT. rev-vdW-DF2 made the structures and vibrations, from starts that learned potentials proposed, and r²SCAN+rVV10, optB88-vdW and RPBE are single points on those structures. optB88-vdW is close kin to rev-vdW-DF2, so their agreement shows little, and RPBE has no dispersion, so it binds large fragments too weakly. A star marks what is adsorbed. Each fragment is alone in its cell on a clean face, where a film that grows is crowded and rough. Energies are electronic, with no zero-point energy unless they say so. Against 15 barriers of small molecules on Ru, Rh, Ir and NiAl, derived from measurements (three are those of functionals that match molecular beams, one of them RPBE), the mean absolute error was 0.41 eV (46% of the mean size) in rev-vdW-DF2, 0.50 (55%) in r²SCAN+rVV10, 0.35 (39%) in optB88-vdW and 0.16 (18%) in RPBE. On average rev-vdW-DF2 put the 7 from the gas 0.56 eV (77%) too low, the 5 splittings on the surface 0.29 eV (31%) too low and the 3 recombinations 0.28 eV (22%) too high. In rev-vdW-DF2, 29 differences between them of over 0.2 eV (0.87 on average) were 58% off, and 86% had the right sign. So rev-vdW-DF2 missed our pass mark (0.2 eV and 25%, with differences under 50% off and 85% right in sign). RPBE met it. Trends between faces are barely tested. No measured case had a halogen, a precursor or a large ligand, or was on Mo or a silicide."], "members": [{"member": "Ni(111)", "rev-vdW-DF2": 1.51, "r²SCAN+rVV10": 1.37, "optB88-vdW": 1.59, "RPBE": 1.58}, {"member": "Ru(0001)", "rev-vdW-DF2": 1.58, "r²SCAN+rVV10": 1.69, "optB88-vdW": 1.66, "RPBE": 1.64}], "agreement": {"margin": 0.05, "all methods but RPBE": {"on_each_member's_sign": {"agree": 2, "disagree": 0}, "on_each_pair's_order": {"agree": 1, "disagree": 0}}, "all methods": {"on_each_member's_sign": {"agree": 2, "disagree": 0}, "on_each_pair's_order": {"agree": 1, "disagree": 0}}, "r²SCAN+rVV10 against rev-vdW-DF2": {"on_each_member's_sign": {"agree": 2, "disagree": 0}, "on_each_pair's_order": {"agree": 1, "disagree": 0}, "mean_difference": -0.015, "mean_absolute_difference_as_percent_of_the_mean_size": 8.1, "mean_absolute_difference_in_changes_between_members_as_percent_of_their_mean_size": 357.1}, "optB88-vdW against rev-vdW-DF2": {"on_each_member's_sign": {"agree": 2, "disagree": 0}, "on_each_pair's_order": {"agree": 1, "disagree": 0}, "mean_difference": 0.08, "mean_absolute_difference_as_percent_of_the_mean_size": 5.2, "mean_absolute_difference_in_changes_between_members_as_percent_of_their_mean_size": 0.0}, "RPBE against rev-vdW-DF2": {"on_each_member's_sign": {"agree": 2, "disagree": 0}, "on_each_pair's_order": {"agree": 1, "disagree": 0}, "mean_difference": 0.065, "mean_absolute_difference_as_percent_of_the_mean_size": 4.2, "mean_absolute_difference_in_changes_between_members_as_percent_of_their_mean_size": 14.3}}}]}